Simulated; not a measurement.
{"formula": "ScFe4Ga", "space_group": "F-43m", "property": "magnetic moments under pressure", "method": {"name": "r²SCAN, from cells of slightly less and more volume with the shape and atoms relaxed, at 0 K", "program": "dft", "known_error": "In our tests of r²SCAN on three strongly magnetic metals, the net moment's fall with pressure was within 12% of the measured one in two of them, but three times too small in YFe₂, and in 29 crystals whose d ln m/d ln V was 1 or more, another meta-GGA found no magnetic order in half, and typically differed by a factor of two in the rest."}, "notes": ["The remaining notes are on the crystal's structure and ground state.", "r²SCAN puts the magnetic metals Cr, Fe and Co too low in energy beside many of their compounds, so one that has been made can seem unstable, most of all where that element is among its competing phases.", "r²SCAN can give a metal moments that are too large, or that the real one lacks, and can choose the wrong order."], "caution": "Some of these results are doubtful; see the notes after them.", "structure": {"cell": {"a": 6.918}, "sites": [["Sc", "4a", 0, 0, 0], ["Fe", "16e", 0.6253, 0.6253, 0.6253], ["Ga", "4c", 0.25, 0.25, 0.25]], "relaxed_in": "r²SCAN", "starting_structure": "a calculated one from the Alexandria database"}, "values": {"log_moment_slope_with_log_volume": 1.21, "hydrostatic_bulk_modulus_GPa": 103}, "ground_state": {"method": "r²SCAN", "program": "dft", "energy_above_hull_meV_per_atom": 135, "magnetic_order": "ferromagnetic"}, "notes_on_the_results": {"notes": ["With 2% less and more volume (steps of 0.02 in ln V), and the shape and atoms relaxed, in the same magnetic order, the pressure changes by +2.18 and −1.92 GPa, which is a bulk modulus of 103 GPa.", "The integral of the spin density's size, which is 1.94 μB per atom, changes by −2.43% when squeezed and by +2.40% when stretched, so d ln m/d ln V is 1.21. The net moment changes by −0.230 and +0.261 μB per formula unit.", "Its elastic constants give a hydrostatic bulk modulus of 95.8 GPa instead, so the modulus and any slopes are rough."]}, "run_times": {"this_property": ["r²SCAN relaxation in a fixed cell, 3 runs (6 atoms, 10×10×10 k-mesh, spin-polarised, 3 steps): 9 to 16 s each on 16 vCPUs (AMD EPYC), summing to 37 s."]}}